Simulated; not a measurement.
{"series": "Knocking Al, kicked with all its shared ligands, off α-Al₂O₃, along the normal", "what_changes": "the face and its ending, and with them the slab", "about": "These values are gathered from the members' own records, and the series may have further members that aren't given here. A pair of members is compared in the methods that have both. The methods disagree on it if two put it in opposite orders, each by more than any stated margin, and it's otherwise too close to tell if one is within that margin. Signs are counted likewise. A percentage is null where the mean size is within the margin. Agreement between methods doesn't show that they're right.", "quantities": [{"quantity": "the least kick that takes it off, in eV", "methods_and_checks": ["Molecular dynamics in r²SCAN in VASP, on few k-points, with each threshold found to within 3%. Where surfaces are compared, each has one site, chosen for its few bonds to the host, and beside a foreign atom if any is. It needn't be the easiest site. A group's atoms all get the same velocity, and the threshold for a recoil of just one of them could be quite different. A sample was searched again in other functionals. Three thresholds in r²SCAN were checked against electron-beam damage. A threshold's largest part is the energy to free an atom, which was checked by 24 elements' cohesive energies, without zero-point or spin–orbit terms. In r²SCAN those are a mean of 0.36 eV (6%) off, and the differences between elements 0.51 eV (25%), of which 94% have the right sign. The three thresholds meet the marks that were set beforehand, and those differences miss theirs, of 20%. Neither check has a surface of this sort, so it's unchecked."], "members": [{"member": "fluorinated α-Al₂O₃(0001), with 15.3 bridging F per nm²: AlF₃ from atom 98, with 6 bonds to Al and O", "note": "Its own record lists doubts.", "r²SCAN": 6.4}, {"member": "fluorinated α-Al₂O₃(0001), with 5.1 terminal F and 5.1 bridging F per nm²: AlF₂ from atom 140, with 4 bonds to Al and O", "r²SCAN": 14.5}, {"member": "fluorinated α-Al₂O₃(1-102), with 8.2 terminal F and 8.2 bridging F per nm²: AlF₃ from atom 140, with 7 bonds to Al and O", "note": "Its own record lists doubts.", "r²SCAN": 9.58}]}, {"quantity": "the frozen removal energy, in eV", "methods_and_checks": ["In VASP, on few k-points. The energy to take the kicked atoms far away with every atom frozen, theirs and the slab's, as single points on the r²SCAN structure. The slab and the free atoms are each neutral, and each the lowest that a few starting spins led to. The other methods start from r²SCAN's electronic states, and only rVV10 has long-range dispersion. Nothing relaxes, so it's more than a desorption energy. It can't be measured."], "members": [{"member": "fluorinated α-Al₂O₃(0001), with 15.3 bridging F per nm²: AlF₃ from atom 98, with 6 bonds to Al and O", "note": "Its own record lists doubts.", "r²SCAN": 9.1, "r²SCAN+rVV10": 9.52, "PBEsol": 8.39, "RPBE": 6.57, "HSE06": 8.51}, {"member": "fluorinated α-Al₂O₃(0001), with 5.1 terminal F and 5.1 bridging F per nm²: AlF₂ from atom 140, with 4 bonds to Al and O", "r²SCAN": 10.96, "r²SCAN+rVV10": 11.26, "PBEsol": 10.41, "RPBE": 9.08, "HSE06": 10.82}, {"member": "fluorinated α-Al₂O₃(1-102), with 8.2 terminal F and 8.2 bridging F per nm²: AlF₃ from atom 140, with 7 bonds to Al and O", "note": "Its own record lists doubts.", "r²SCAN": 11.35, "r²SCAN+rVV10": 11.79, "PBEsol": 10.5, "RPBE": 8.68, "HSE06": 10.85}], "agreement": {"margin": 0.1, "all methods": {"on_each_member's_sign": {"agree": 3, "disagree": 0}, "on_each_pair's_order": {"agree": 2, "disagree": 1}}, "r²SCAN+rVV10 against r²SCAN": {"on_each_member's_sign": {"agree": 3, "disagree": 0}, "on_each_pair's_order": {"agree": 3, "disagree": 0}, "mean_difference": 0.387, "mean_absolute_difference_as_percent_of_the_mean_size": 3.7, "mean_absolute_difference_in_changes_between_members_as_percent_of_their_mean_size": 6.2}, "PBEsol against r²SCAN": {"on_each_member's_sign": {"agree": 3, "disagree": 0}, "on_each_pair's_order": {"agree": 2, "disagree": 0, "too_close_to_tell": 1}, "mean_difference": -0.703, "mean_absolute_difference_as_percent_of_the_mean_size": 6.7, "mean_absolute_difference_in_changes_between_members_as_percent_of_their_mean_size": 13.3}, "RPBE against r²SCAN": {"on_each_member's_sign": {"agree": 3, "disagree": 0}, "on_each_pair's_order": {"agree": 2, "disagree": 1}, "mean_difference": -2.36, "mean_absolute_difference_as_percent_of_the_mean_size": 22.5, "mean_absolute_difference_in_changes_between_members_as_percent_of_their_mean_size": 35.1}, "HSE06 against r²SCAN": {"on_each_member's_sign": {"agree": 3, "disagree": 0}, "on_each_pair's_order": {"agree": 2, "disagree": 0, "too_close_to_tell": 1}, "mean_difference": -0.41, "mean_absolute_difference_as_percent_of_the_mean_size": 3.9, "mean_absolute_difference_in_changes_between_members_as_percent_of_their_mean_size": 20.0}}}]}